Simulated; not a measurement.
{"formula": "TbAuIn", "space_group": "P-62m", "property": "plasma frequency and Fermi velocity", "method": {"name": "r²SCAN", "program": "Our DFT code and BoltzTraP2 26.3.1", "known_error": "In our tests on 28 metals, its plasma frequencies missed the measured ones by 13% in the median and were mostly too high, most of all in the magnets Fe and FeSn, at 1.7 and 2.6 times the measured."}, "notes": ["BoltzTraP2 interpolated the bands from 228 irreducible k-points. The sums over the Fermi surface are at 300 K, without spin–orbit coupling. The plasma frequency is Drude's, unscreened. All electrons are taken to have one mean free path λ, which isn't calculated. Correlations that make electrons heavier are left out.", "The remaining notes are on the crystal's structure and ground state.", "Tb is calculated as trivalent, with its 4f electrons held in the core, so their moment and levels are left out. Its PAW file is pslibrary's, regenerated with an added f projector that was set by agreement with VASP.", "The ground state's values with spin–orbit coupling are our DFT code's without it, plus the changes that VASP finds in r²SCAN, since our DFT code can't add it with our PAW files that hold 4f electrons in the core."], "caution": "The crystal's structure or ground state is in some doubt; see the notes after the results.", "structure": {"cell": {"a": 7.758, "c": 3.938}, "sites": [["Tb", "3f", 0.4038, 0, 0], ["Au", "1a", 0, 0, 0], ["Au", "2d", "1/3", "2/3", 0.5], ["In", "3g", 0.7386, 0, 0.5]], "relaxed_in": "r²SCAN", "starting_structure": "a measured one from the Crystallography Open Database"}, "values": {"plasma_frequency_eV": 3.3, "rms_fermi_velocity_1e5_m_per_s": 5.37, "resistivity_times_mean_free_path_1e-16_ohm_m2": 25.8, "lowest_plasma_frequency_eV": 1.68, "highest_plasma_frequency_eV": 5.2, "resistivity_times_mean_free_path_along_best_axis_1e-16_ohm_m2": 11.2, "resistivity_times_mean_free_path_along_worst_axis_1e-16_ohm_m2": 75.0}, "ground_state": {"method": "r²SCAN", "program": "our DFT code", "energy_above_hull_meV_per_atom": 0, "magnetic_order_without_4f_moments": "none"}, "notes_on_the_results": {"notes": ["The plasma frequency is 1.68 eV in the ab plane and 5.20 along c, with a root mean square of 3.30. On their own k-mesh, these sums have 0.33 states per eV and atom at the Fermi level.", "The resistivity times λ is 75.0 × 10⁻¹⁶ Ω m² in the ab plane and 11.2 along c, with a harmonic mean of 25.8.", "The remaining notes are on the crystal's structure and ground state.", "Learned potentials relaxed some other structures of this formula and put them higher, and DFT didn't calculate them, so one may still be lower."]}, "run_times": {"this_property": ["Our DFT code, r²SCAN single point with band energies (9 atoms, 250 k-points, bands at 49 k-points): 27 s on 4 vCPUs (AMD EPYC).", "Our DFT code, r²SCAN single point with band energies, 4 runs (9 atoms, 250 k-points): from 12 s (bands at 108 k-points) to 22 s (bands at 320 k-points) on 16 vCPUs (AMD EPYC), summing to 68 s.", "BoltzTraP2, band interpolation and Boltzmann transport, 3 runs (9 atoms, 6 bands): from 6 s (108 irreducible k-points) to 8 s (49 irreducible k-points) on 4 vCPUs (AMD EPYC), summing to 21 s.", "Together these used 21 vCPU-minutes."]}}